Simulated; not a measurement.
{"formula": "CsOsRhP2", "space_group": "I-4m2", "property": "relaxed structure and formation energy", "method": {"name": "r²SCAN", "program": "our DFT code", "known_error": "On compounds other than oxides and halides in our tests, it missed measured formation enthalpies by 0.06 eV per atom and volumes by 1.6% on average. Its competing phases and elements may have used any of our builds. Put on one zero, their energies agreed within 0.13 meV per atom in nine of ten, but about one magnetic run in fifty ended in another state."}, "notes": ["A learned potential took the relaxation's first steps, and DFT finished it. No distortion of lower symmetry was looked for, except any that an order of spins or orbitals brings, so the crystal may be unstable against one.", "The values with spin–orbit coupling rest on a further run, with no atom moved. All the others leave it out. In our tests on six compounds, our DFT code and VASP differed by 0.01 eV per atom on average in the coupling's effect on the formation energy.", "The hull is built from a list of measured and predicted phases of these elements, in the same method. Most of those were relaxed by a learned potential and then loosely by DFT, which in a few left the potential's cell as it was.", "In our tests the cohesive energies of 22 transition metals missed by 0.4 eV per atom on average, and a compound carries its elements' errors in proportion.", "The states at the Fermi level are averaged over about 0.1 eV.", "The formation energy is relative to bcc Cs, hcp Os, fcc Rh and black P (measured enthalpies usually start from red P or else from white P, which lies higher).", "Our list of phases has no other structure of this formula, so none was compared."], "values": {"formation_energy_eV_per_atom": -0.742, "energy_above_hull_meV_per_atom": 0, "cohesive_energy_eV_per_atom": 4.94, "band_gap_eV": 0.0, "states_at_fermi_level_per_eV_per_atom": 0.25, "unenhanced_sommerfeld_coefficient_mJ_per_K2_per_mol_of_atoms": 0.59, "density_g_per_cm3": 7.13, "volume_Å3_per_atom": 22.73, "magnetic_order": "none", "formation_energy_with_spin_orbit_eV_per_atom": -0.727, "band_gap_with_spin_orbit_eV": 0.0, "states_at_fermi_level_with_spin_orbit_per_eV_per_atom": 0.26, "dimensions_of_bonding": 3, "is_polar": false, "nearest_neighbours_Å": {"Os–P": 2.33, "Rh–P": 2.33, "Cs–P": 3.69}, "neighbours": {"Cs": "8 P at 3.69 Å [CsP₈ cube]", "Os": "4 P at 2.33 Å and 4 Rh at 2.81 Å [OsP₄ tetrahedron, angles 106 to 117°]", "Rh": "4 P at 2.33 Å and 4 Os at 2.81 Å [RhP₄ tetrahedron, angles 106 to 117°]", "P": "2 Os at 2.33 Å, 2 Rh at 2.33 Å and 4 Cs at 3.69 Å"}, "shortest_distances_of_other_pairs_Å": {"Cs–Cs": 3.97, "Os–Os": 3.97, "Rh–Rh": 3.97}, "lowest_mixture_of_other_formulas": [{"formula": "CsOs2P2", "space_group": "I4/mmm", "share_of_atoms": 0.5, "formation_energy_eV_per_atom": -0.47, "structure_is_by_analogy": true}, {"formula": "CsRh2P2", "space_group": "I4/mmm", "share_of_atoms": 0.5, "formation_energy_eV_per_atom": -0.871, "structure_is_from": "the Materials Project"}], "energy_above_that_mixture_meV_per_atom": -71}, "structure": {"cell": {"a": 3.97, "c": 14.421}, "sites": [["Cs", "2a", 0, 0, 0], ["Os", "2c", 0, 0.5, 0.25], ["Rh", "2d", 0, 0.5, 0.75], ["P", "4e", 0, 0, 0.334]], "relaxed_in": "r²SCAN", "before_relaxation": {"source": "a calculated one from the Open Quantum Materials Database", "space_group": "I-4m2", "cell": {"a": 3.997, "c": 14.364}, "sites": [["Cs", "2a", 0, 0, 0], ["Os", "2c", 0, 0.5, 0.25], ["Rh", "2d", 0, 0.5, 0.75], ["P", "4e", 0, 0, 0.3352]]}}, "notes_on_the_results": {"notes": ["Through its 4 P, Os shares edges with 4 Rh, and corners with 4 Os (Os–P–Os 117°). Through its 4 P, Rh shares edges with 4 Os, and corners with 4 Rh (Rh–P–Rh 117°). That count leaves out Cs.", "The relaxed crystal is itself among the listed phases, one from OQMD.", "No lower state came from starting with parallel spins.", "Its electrons could fill whole bands, but these overlap the next by at least 1.33 eV."]}, "run_times": {"relaxation_and_ground_state": ["The learned potential PET-MAD, first guess at the structure, which DFT may not use (5 atoms): 26 s on 4 vCPUs (AMD EPYC).", "Our DFT code, r²SCAN single point, 5 runs (5 atoms): from 12 s (72 k-points, spin-polarised) to 27 s (400 k-points, spin-polarised, light settings) on 4 vCPUs (Intel Xeon), summing to 91 s.", "Our DFT code, r²SCAN relaxation (5 atoms, 400 k-points, 6 steps): 25 s on 4 vCPUs (Intel Xeon).", "Our DFT code, r²SCAN single point with band energies (5 atoms, 400 k-points, bands at 172 k-points): 26 s on 4 vCPUs (Intel Xeon).", "Our DFT code, r²SCAN single point with density of states (5 atoms, 243 k-points, 1,944-point k-mesh for the density of states): 21 s on 4 vCPUs (Intel Xeon).", "Our DFT code, r²SCAN+SOC single point with density of states (5 atoms, 243 k-points, 1,944-point k-mesh for the density of states): 26 s on 16 vCPUs (Intel Xeon).", "Together these used 20 vCPU-minutes."]}}